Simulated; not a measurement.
{"formula": "YPtCu", "space_group": "Cmcm", "property": "orbital make-up of the electronic states", "method": {"name": "r²SCAN, with Löwdin's projections of the states", "program": "our DFT code", "known_error": "In our tests on 61 crystals, our DFT code and VASP agreed within 0.05 eV on a centre and 1 point on a share nine times in ten, but another choice of orbitals often changes a share by 10 to 60% of itself, and typically moves a centre by 0.1 eV, or by 0.3 for an early metal's d and 0.7 for a metal's p."}, "notes": ["Our DFT code projects the states on free atoms' orbitals, made orthogonal by Löwdin's method, and our own script averages over energy, so counts and shares are approximate.", "A shell's centre is the mean energy of the middle 80% of its filled states, over all its element's atoms, and its marks are the means around their 10% and 90% points. Its count includes its share of the bonds, so a formally empty shell has one too.", "Energies are from the Fermi level, and states are counted down to −12 eV, or −17 for Y 4d. A shell may have gaps between its marks, so its centre is a mean and needn't be a level. Weight in a distant band can pull a mark far out, and the centre too.", "Densities of states are of both spins, and are converged to about 5%, except beside narrow peaks and in dips. Those at the Fermi level are averaged over about 0.1 eV, so beside a steep edge they take in its tail.", "The rest of the states lies in shells that aren't named, such as most elements' outer s, or in no orbital, as between the atoms. Most metals' empty p shells aren't projected on, so their neighbours' counts and shares take in part of that weight.", "The d shell of Y is wide enough to take in part of the neighbours' states, so its weight in the filled states and at the Fermi level can be too high.", "These states are calculated without spin–orbit coupling, which would split Pt 5d."], "values": {"filled_shells": {"Y 4d": {"electrons_per_atom": 2.1, "centre_eV": -2.83, "lower_mark_eV": -5.2, "upper_mark_eV": -0.4}, "Pt 5d": {"electrons_per_atom": 9.1, "centre_eV": -3.59, "lower_mark_eV": -4.8, "upper_mark_eV": -2.0}, "Cu 3d": {"electrons_per_atom": 9.7, "centre_eV": -2.74, "lower_mark_eV": -4.2, "upper_mark_eV": -1.9}}, "states_at_the_fermi_level_per_eV_per_atom": 0.45, "mean_states_per_eV_per_atom_in_ranges_from_the_fermi_level": {"−1.5 to 0 eV": 0.43, "−0.3 to 0 eV": 0.39, "0 to 0.3 eV": 0.56, "0 to 1.5 eV": 0.54}, "shares_at_the_fermi_level_percent": {"Y 4d": 44, "Pt 5d": 10, "Cu 3d": 9, "the rest": 36}, "states_at_the_fermi_level_per_eV_per_atom_of_its_element": {"Y 4d": 0.6, "Pt 5d": 0.14, "Cu 3d": 0.13}}, "structure": {"cell": {"a": 4.186, "b": 9.788, "c": 5.45}, "sites": [["Y", "4c", 0, 0.2965, 0.25], ["Pt", "4c", 0, 0.595, 0.25], ["Cu", "4a", 0, 0, 0]], "relaxed_in": "r²SCAN", "starting_structure": "a calculated one from the Alexandria database"}, "ground_state": {"method": "r²SCAN", "program": "our DFT code", "energy_above_hull_meV_per_atom": 41, "magnetic_order": "none"}, "notes_on_the_results": {"notes": ["Within 1.5 eV of the Fermi level the density of states, per eV and atom and averaged over about 0.1 eV, is highest (0.76) at the upper end of that range. Within 1.5 eV of the Fermi level it is lowest (0.36) at −1.00 eV."]}, "run_times": {"this_property": ["Our DFT code, r²SCAN single point with density of states (6 atoms, 567 k-points, 3,468-point k-mesh for the density of states): 22 s on 16 vCPUs (AMD EPYC)."]}}